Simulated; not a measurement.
{"formula": "Ag2PdRuF8", "space_group": "P-1", "property": "lattice thermal conductivity", "of": {"temperature_K": 600}, "method": {"name": "the phonons' Boltzmann equation with three-phonon, four-phonon and isotope scattering but none by spins, and wave-like tunnelling between branches, on forces from r²SCAN", "program": "The DFT code, phono3py 4.13 and FourPhonon 1.3, with our own scripts for the force constants", "known_error": "In our tests near 300 K, some in PBEsol, crystals that were too anharmonic for this method or had imaginary modes came out at 0.3 to 4 times the measured value."}, "notes": ["The crystal is taken as perfectly ordered, and any mixing of its elements on one kind of site, as in a solid solution, would usually lower the conductivity, and greatly if their masses differ widely.", "The forces are those of the antiferromagnetic state that was calculated, at 0 K. Heat that the spins carry is left out, and so is their scattering of phonons. That scattering would lower the lattice's part, above all where the spins are disordered. In our test at 300 K, MnF₂, MnO and MnTe, and NiO and Fe₂O₃ with a U, came out at 0.7 to 1.4 times their measured conductivities, but Cr₂O₃ at 3.4 times.", "An element's sites are numbered in the order in which the structure lists them.", "Wavevectors q are in the reciprocal axes of the conventional cell.", "The remaining notes are on the crystal's structure and ground state.", "r²SCAN can choose the wrong magnetic order, or give one to a crystal that really has none."], "caution": "Some of these results are doubtful; see the notes after them.", "structure": {"cell": {"a": 4.75, "b": 5.235, "c": 7.03, "alpha": 87.22, "beta": 90.59, "gamma": 87.19}, "sites": [["Ag", "2i", 0.4451, 0.5186, 0.7444], ["Pd", "1a", 0, 0, 0], ["Ru", "1b", 0, 0, 0.5], ["F", "2i", 0.148, 0.1227, 0.7407], ["F", "2i", 0.1112, 0.2962, 0.3497], ["F", "2i", 0.3007, 0.7296, 1.0144], ["F", "2i", 0.3385, 0.8036, 0.4614]], "relaxed_in": "r²SCAN", "starting_structure": "a calculated one from the Alexandria database"}, "values": {"conductivity_W_per_m_K": null}, "ground_state": {"method": "r²SCAN", "program": "dft", "energy_above_hull_meV_per_atom": 36, "magnetic_order": "antiferromagnetic"}, "notes_on_the_results": {"notes": ["The conductivity isn't settled, since at 600 K the calculated widths of its phonons are on average 34.4% of their frequencies, counting none as over 100%, and we trust this perturbation theory only up to 8%. Without four-phonon scattering, whose calculated rates are unsure once they are so high, the mean width would be 15.6%. The fitted force constants give no imaginary phonon.", "The solution itself came to 0.65 W/(m K), as a mean over directions. That and the figures below may be far off, and count as no values. In our tests, crystals that were too anharmonic mostly came out at 0.4 to 0.9 times their measured conductivities, but CuI at 4 times. The force constants were fitted to the forces in 70 randomly displaced supercells, with Born charges found by perturbation theory with PBEsol+U, on the crystal as relaxed in that, with a U of 3.5 eV on Ru.", "By direction, the solution came to 0.57 W/(m K) along a, 0.60 along b and 0.76 along c, and its principal values are 0.38, 0.75 and 0.83. The lowest lies 44° from a.", "The heat capacity is 2.74 MJ/(m³ K). In displacements as large as classical thermal motion's, the cubic forces are 29% of the harmonic ones. The strongest bonds set that figure, which says little of a loosely held atom. Over all the modes, most of which carry little heat, the phonons' widths are on average 34.4% of their frequencies, and would be 15.6% without four-phonon scattering. Four-phonon collisions make 44% of the scattering of those that carry the heat.", "Half of the heat is carried by phonons below 70 cm⁻¹, and nine tenths below 421, in a spectrum that reaches 620. Half is carried by free paths of over 0.40 nm, in modes that hold 3.3% of the heat capacity. Half is carried by phonons that are faster than 1.8 km/s, and half by those that live longer than 0.19 ps. These medians follow whichever modes still carry the heat, so more scattering can raise them. Those figures are of the mean over directions. In the worst one, half of the heat is carried by modes that hold 0.35% of the heat capacity, and the carriers' velocities have a median component that way of 1.3 km/s, and their lifetimes a median of 0.87 ps. In the best, those are 2.7%, 1.3 km/s and 0.18 ps.", "By frequency, in steps of 100 cm⁻¹ from zero, the shares of the heat are 56, 9, 6, 15, 7 and 6%, with 1% above 600. By branch, counted from the lowest at each wavevector, the first 6 carry 20, 17, 9, 1, 1 and 1%, and the other 30 together 50%.", "These are the 8 modes with the largest shares of the heat on this mesh of 693 wavevectors, each with its number of equivalent wavevectors, its frequency, speed and lifetime, and their joint share: branch 1 at q = (0, 0, 1/7), ×2, 6 cm⁻¹, 1.9 km/s, 12 ps, 3.1%; branch 1 at q = (0, 1/9, 0), ×2, 10 cm⁻¹, 1.9 km/s, 6.9 ps, 1.8%; branch 2 at q = (0, 1/9, 0), ×2, 14 cm⁻¹, 2.4 km/s, 3.7 ps, 1.7%; branch 3 at q = (0, 1/9, 0), ×2, 23 cm⁻¹, 3.4 km/s, 1.5 ps, 1.4%; branch 2 at q = (1/11, 0, 0), ×2, 14 cm⁻¹, 2.2 km/s, 3.6 ps, 1.2%; branch 2 at q = (1/11, 1/9, 0), ×2, 12 cm⁻¹, 1.9 km/s, 5.1 ps, 1.1%; branch 1 at q = (0, 1/9, 1/7), ×2, 11 cm⁻¹, 2.3 km/s, 3.2 ps, 1.1%; branch 3 at q = (0, 0, 1/7), ×2, 27 cm⁻¹, 3.8 km/s, 1.1 ps, 1.1%. The modes nearest Γ also stand for the longer waves that the mesh misses, so their shares, and those of the lowest frequencies, depend on the mesh. The four-phonon rates are sampled at random, so the lifetime and share of a mode that is scattered mostly that way can be far off.", "It would be 32% higher without four-phonon scattering, the same with one isotope of each element, and the same by relaxation times, which treat every collision as resisting the flow. Tunnelling between modes gives 73% of it, or 0.48 W/(m K), which is left out of the shares of the heat above. Our own correction for the longest sound waves, which phono3py's mesh samples poorly, gives 3% of the conductivity. In grains of 100 nm, whose walls scatter every phonon, it is 0.65 W/(m K), or 100% as much. That includes 0.48 W/(m K) of tunnelling, which was calculated again with the walls' scattering added to the modes' widths. Of the heat in those grains, tunnelling aside, half is carried below 78 cm⁻¹ and nine tenths below 438, and the lowest three branches carry 45%. With tunnelling, the conductivity within such a grain is 0.57 W/(m K) along a, 0.60 along b and 0.76 along c. Tunnelling isn't calculated again for the mean values without four-phonon scattering and with one isotope of each element, but is held at 0.48 W/(m K).", "By the fitted force constants, the lowest optical mode at Γ is 52 cm⁻¹, with 50% of its kinetic energy on Ag and 50% on F (31% on F3 and 12% on F1); and the lowest mode of the waves that double the cell, at q = (1/2, 1/2, 0), is 21 cm⁻¹, with 50% of its kinetic energy on Ag, 21% on F, 16% on Pd and 13% on Ru. Under 40 cm⁻¹ the fit can be off by tens of cm⁻¹, and can hide a weak instability. A mode can be low because its atoms are heavy, so these shares needn't show which atom is held most loosely.", "At 600 K its phonons are strongly damped. Heat then also shifts their frequencies, which is left out, and can change the value by a third or more.", "A separate calculation of its harmonic spectrum, by frozen waves, found no imaginary mode at its own wavevectors.", "The remaining notes are on the crystal's structure and ground state.", "Without a U, the gap in r²SCAN of a compound with moments on an open d shell can be several times too narrow.", "The ground state leaves out spin–orbit coupling, which is strong on Ru, and can change or remove the moments, and with them the order and any gap."]}, "run_times": {"this_property": ["Drawing of randomly displaced supercells: 2 s on 4 vCPUs (AMD EPYC).", "r²SCAN single point, 74 runs (spin-polarised): from 32 s (96 atoms, 4 k-points) to 4.8 min (120 atoms, 2×2×2 k-mesh) on 16 vCPUs, summing to 1.7 h.", "PBEsol+U single point, 3 runs (24 atoms, spin-polarised): from 14 s (36 k-points) to 39 s (128 k-points) on 16 vCPUs, summing to 69 s.", "PBEsol+U single point, 2 runs (24 atoms, 16 k-points, spin-polarised, light settings): 19 to 21 s each on 4 vCPUs (AMD EPYC).", "PBEsol+U search for the lowest filling of the orbitals, 2 runs (24 atoms, 12 k-points, spin-polarised, light settings): 14 s to 1.8 min each on 4 vCPUs (AMD EPYC).", "PBEsol+U relaxation (24 atoms, 54 k-points, spin-polarised, 9 steps): 49 s on 16 vCPUs (AMD EPYC).", "PBEsol+U single point with band energies, 2 runs (24 atoms, 128 k-points, spin-polarised): 47 s (bands at 225 k-points) and 64 s (bands at 107 k-points) on 16 vCPUs (AMD EPYC).", "PBEsol+U DFPT permittivity and Born charges with their ground state (24 atoms, 128 k-points, further k-points of its own for the field's response, spin-polarised): 4.5 min on 16 vCPUs (AMD EPYC).", "phono3py and FourPhonon, phonon Boltzmann transport with three-phonon scattering and randomly sampled four-phonon processes, after a fit of force constants to given forces (12 atoms, 693 three-phonon q-points): 7.8 min on 16 vCPUs (AMD EPYC).", "Together these used 31 vCPU-hours."]}}